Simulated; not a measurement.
{"formula": "Zn2PN3", "space_group": "Cmc2_1", "property": "relaxed structure and ground state", "method": {"name": "BLYP", "program": "dft", "in_general": "The crystal is relaxed with density functional theory in a plane-wave PAW code, using BLYP, a GGA functional, with spin. DFT starts from a learned potential's guess (PET-MAD or PET-OMat) where that lies near the starting structure, and from the starting structure too where the guess goes far. A few collinear magnetic orders are tried wherever a moment survives, and the relaxation keeps the starting symmetry unless such an order lowers it. All this is at 0 K, for perfectly ordered crystals, without zero-point energy, spin–orbit coupling, a Hubbard U or long-range dispersion forces."}, "structure": {"cell": {"a": 9.51, "b": 5.558, "c": 5.046}, "sites": [["Zn", "8b", 0.1655, 0.1578, 0], ["P", "4a", 0, 0.3412, 0.4829], ["N", "4a", 0, 0.3825, 0.828], ["N", "8b", 0.1436, 0.1972, 0.4018]], "relaxed_in": "BLYP", "starting_structure": "a calculated one from the Materials Project", "before_relaxation": {"space_group": "Cmc2_1", "cell": {"a": 9.332, "b": 5.45, "c": 4.93}, "sites": [["Zn", "8b", 0.1648, 0.1592, 0], ["P", "4a", 0, 0.3404, 0.4871], ["N", "4a", 0, 0.3821, 0.8326], ["N", "8b", 0.1441, 0.1962, 0.4048]]}}, "values": {"volume_Å3_per_atom": 11.11, "density_g_per_cm3": 5.07, "formation_energy_eV_per_atom": -0.249, "band_gap_eV": 2.37, "least_direct_gap_eV": 3.11, "magnetic_order": "none"}, "notes_on_the_results": {"notes": ["Relaxed Zn₂PN₃: space group Cmc2_1, 12 atoms in the primitive cell, 11.11 Å³ per atom, 5.07 g/cm³", "Neighbours: Zn has 4 N (3 at 2.05 and 1 at 2.19 Å) [ZnN₄ tetrahedron, angles 105 to 114°]. P has 4 N (2 at 1.63, 1 at 1.72 and 1 at 1.76 Å). N1 has 2 P at 1.72 and 1.76 Å (124° apart) and 2 Zn at 2.19 Å. N2 has 1 P at 1.63 Å and 3 Zn at 2.05 Å. The shortest Zn–Zn distance is 3.07 Å.", "Formation energy: −0.249 eV per atom, from hcp Zn (space group P6_3/mmc), black P (space group Cmce; measured enthalpies usually start from red P or else from white P, which lies higher) and N₂ molecules.", "Magnetism: no moments survive from a start with parallel spins.", "Band gap (BLYP): 2.37 eV, indirect, from a point near k = (0, 0.67, 0) to Γ. The least direct gap is 3.11 eV, at Γ. Here k is in the reciprocal axes of the conventional cell."]}, "run_times": {"this_calculation": ["BLYP single point, 2 runs (12 atoms): 14 s (72 k-points, spin-polarised) and 19 s (288 k-points) on 4 vCPUs (Intel Xeon).", "BLYP relaxation (12 atoms, 72 k-points, 8 steps): 14 s on 4 vCPUs (Intel Xeon).", "BLYP single point with band energies, 3 runs (12 atoms, 72 k-points): from 6 s (bands at 11 k-points) to 19 s (bands at 92 k-points) on 4 vCPUs (AMD EPYC), summing to 31 s.", "Together these used 5.2 vCPU-minutes."]}}